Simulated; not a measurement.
{"formula": "BaSrGdNbO6", "space_group": "P-1", "property": "refractive index and optical absorption", "method": {"name": "r²SCAN by independent particles, moved to HSE06's gap, without excitons, local fields, phonons or spin–orbit coupling", "program": "dft", "known_error": "We have no test on magnets, and in our tests on 54 other crystals with direct gaps over 1.2 eV, it missed the refractive index measured below the gap by 3% on average."}, "notes": ["In a magnet one shift for all transitions is crude, and those within an ion's own shell, which colour many such crystals, are missing. r²SCAN misplaces the f levels of Gd, so the transitions from or to them are unreliable.", "The onsets share the error of HSE06's gap. In our tests on 35 oxides of early transition metals to which it gave over 4 eV, HSE06's gap was always wider than the measured one, mostly an edge of absorption, by 1.0 eV on average.", "The remaining notes are on the crystal's structure and ground state.", "In a wide-gap oxide of Ti, V, Nb, Ta, Mo or W, the gap in r²SCAN is typically 0 to 15% below the measured edge of absorption, by our tests.", "r²SCAN can choose the wrong magnetic order, or give one to a crystal that really has none."], "caution": "The crystal's structure or ground state is in some doubt; see the notes after the results.", "values": {"refractive_index_at_long_wavelengths": 2.04, "electronic_permittivity": 4.17, "refractive_index_at_589_nm": 2.09, "refractive_index_at_589_nm_by_polarisation": {"at 32° from b": 2.08, "at 11° from c": 2.08, "at 30° from a": 2.1}, "birefringence_at_long_wavelengths": 0.015, "birefringence_at_589_nm": 0.016, "abbe_number": 32, "onset_of_direct_absorption_at_1_per_μm_eV": 4.76, "onset_above_band_gap_eV": 0.14, "onset_of_direct_absorption_at_10_per_μm_eV": 5.29, "direct_absorption_at_589_nm_per_μm": 0, "efficiency_of_an_ideal_solar_cell_0.5_μm_thick_by_direct_absorption_percent": 0.0}, "structure": {"cell": {"a": 5.949, "b": 5.956, "c": 8.407, "alpha": 89.69, "beta": 89.77, "gamma": 89.71}, "sites": [["Ba", "2i", 0.0047, 0.516, 0.2502], ["Sr", "2i", 0.4972, 0.0245, 0.2492], ["Gd", "1a", 0, 0, 0], ["Gd", "1h", 0.5, 0.5, 0.5], ["Nb", "1b", 0, 0, 0.5], ["Nb", "1e", 0.5, 0.5, 0], ["O", "2i", 0.0729, 0.9865, 0.7327], ["O", "2i", 0.2066, 0.2605, 0.4759], ["O", "2i", 0.2366, 0.2965, 0.0197], ["O", "2i", 0.2619, 0.7967, 0.454], ["O", "2i", 0.3033, 0.7685, 0.0444], ["O", "2i", 0.4454, 0.5409, 0.7671]], "relaxed_in": "r²SCAN", "starting_structure": "a calculated one from the Alexandria database"}, "ground_state": {"method": "r²SCAN", "program": "dft", "energy_above_hull_meV_per_atom": 13, "magnetic_order": "ferromagnetic", "kind_of_order_is_decided_in_this_method": false}, "notes_on_the_results": {"notes": ["Every transition is moved up by 1.16 eV, which makes the least direct gap 4.62 eV, as in HSE06. That is also its band gap.", "The transition across r²SCAN's least direct gap, at Γ, is weak: its Kane energy 2|p|²/m is 0.16 eV, as a mean over polarisations. The first transition at that point whose mean Kane energy is 1 eV or more lies 0.15 eV higher.", "The polarisations' onsets lie close together: their spread, from where one reaches 1 per μm to where all do, is 0.05 eV.", "Up to 12 eV, the mean ε₂, smoothed by 0.1 eV, has peaks of 6.5 at 6.3 eV and 5.3 at 9.3 eV.", "The remaining notes are on the crystal's structure and ground state.", "The magnetic order is undecided, since the lowest states are too close to rank with confidence.", "The gap depends on the order: in r²SCAN and on the same k-points, another state, with opposed spins and no net moment, has a gap that is 0.09 eV wider."]}, "run_times": {"this_property": ["HSE06 single point with band energies (20 atoms, 24 k-points, bands at 4 k-points, spin-polarised): 59 s on 16 vCPUs (Intel Xeon).", "r²SCAN single point with independent-particle optics (20 atoms, 140 k-points, 211 bands, k·p interpolation between the k-points, spin-polarised): 2.3 min on 16 vCPUs (Intel Xeon).", "r²SCAN single point with independent-particle optics (20 atoms, 140 k-points, 1 k-point for the optics, 87 empty bands, spin-polarised): 2.5 min on 16 vCPUs (Intel Xeon).", "Together these used 92 vCPU-minutes."]}}